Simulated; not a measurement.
{"formula": "Y2RuSi2", "space_group": "P4/mbm", "property": "optical response and colour of a metal", "method": {"name": "r²SCAN", "program": "dft", "known_error": "In our tests on 21 metals, its reflectance near 633 nm missed the measured one by 4 percentage points in the median, but by 19 to 28 in copper, TiN and AuAl₂, and in an earlier test by 38 in VN."}, "notes": ["The spectrum is that of independent particles, without local fields or spin–orbit coupling. The free electrons' damping isn't calculated, but taken as 0.1 eV. The transitions between bands are smeared by 0.1 eV, and their lifetimes, which would smooth peaks and dips, are left out.", "A reflectance is a flat surface's at normal incidence, and the colour is that of its mirror reflection in daylight. They and ε are means over polarisations. The film is free-standing and has that mean ε, and the sunlight is AM1.5G. The sphere is far smaller than the wavelength, and a value for a range is a mean over photon energy. The dip is the lowest clear local minimum from 390 to 750 nm, and its place is only rough.", "The lowest plasmon is taken as the first energy at which ε₁ rises through zero with an ε₂ under 2, or under 5 if that zero is sharp. The strongest peak of energy loss can lie far higher. Over 8 eV ε₁ often grazes zero, so the plasmon can be many eV wide, and another zero could have counted. Its energy hasn't been tested against measurement."], "structure": {"cell": {"a": 6.664, "c": 4.308}, "sites": [["Y", "4g", 0.1762, 0.6762, 0], ["Ru", "2b", 0, 0, 0.5], ["Si", "4h", 0.3697, 0.8697, 0.5]], "relaxed_in": "r²SCAN", "starting_structure": "a calculated one from the Alexandria database"}, "values": {"unscreened_plasma_energy_of_free_electrons_eV": 3.24, "least_unscreened_plasma_energy_over_polarisations_eV": 2.58, "polarisation_of_plasmon_and_onset": "along c", "lowest_plasmon_eV": 16.85, "interband_onset_eV": null, "reflectance_percent": {"450 nm": 45, "550 nm": 43, "633 nm": 43, "650 nm": 45}, "permittivity_at_633_nm": {"ε1": 8.4, "ε2": 14}, "dip_in_reflectance": {"wavelength_nm": 600, "reflectance_percent": 42}, "interband_ε2": {"0.5 eV": 34, "0.75 eV": 25, "1 eV": 24, "1.25 eV": 19, "1.5 eV": 14, "2 eV": 14, "3 eV": 11, "5 eV": 9.1}, "colour_CIELAB": {"L*": 72, "a*": -1, "b*": -2, "C*": 3}, "sunlight_absorbed_by_an_opaque_piece_percent": 50, "daylight_through_a_10_nm_film_percent": 26, "width_of_hyperbolic_range_eV": 0.0, "absorption_of_a_small_sphere_in_water_um2_per_um3": {"400 to 700 nm": 15, "700 to 1350 nm": 6.6}, "mean_interband_ε2_from_800_to_2500_nm": 22}, "ground_state": {"method": "r²SCAN", "program": "dft", "energy_above_hull_meV_per_atom": 110, "magnetic_order": "none"}, "notes_on_the_results": {"notes": ["The free electrons' plasma energy is 3.24 eV (2.6 across c and 4.3 along c). The plasmon is given for light polarised along c, where the crystal conducts best. That polarisation's ε₁ first rises through zero at 2.00 eV, but with an ε₂ of 6.0 that is too damped to count as a plasmon. The lowest zero that is sharp, or has little loss, is the plasmon at 16.85 eV.", "Up to 8 eV, the mean ε₂ of the transitions between bands has a local peak of 21 at 2.4 eV. For light polarised along c, the ε₂ of the transitions between bands is already over 1 at 0.3 eV, the lowest energy that is looked at, so no onset is given. A clear window, in which it stays under 1 just above the plasmon, is looked for only where the plasmon lies under 5 eV.", "At 633 nm, by axis, ε is 13 + 18i across c and −0.58 + 5.9i along c. Depending on the polarisation, it reflects 47% across c and 36% along c, a contrast of 11 points.", "Between 0.5 and 5 eV, a small sphere of it in water absorbs with its most prominent peak at 1.90 eV, where its cross-section for each volume is 14 μm² per μm³ and ε is −1.7 + 6.1i for the polarisation that absorbs most. By 5 eV that cross-section has risen further, to 48. The sphere's plasmon needs ε₁ near −3.5 and a small ε₂.", "From 0.49 eV to 1.99 eV, ε₁ is negative for one polarisation and positive for another, and that is the widest of several such stretches. But to count as hyperbolic it has to be larger in size than ε₂ in both, and no such range is 0.05 eV wide. Within that stretch it comes nearest at 1.59 eV, where ε is 11 + 14i across c and −7.8 + 9.9i along c.", "The remaining notes are on the crystal's structure and ground state.", "The crystal lies 110 meV per atom above another structure of this formula, one built by analogy with a form of Y₂RuGe₂, in space group C2/m."]}, "run_times": {"this_property": ["r²SCAN single point with independent-particle optics (10 atoms, 300 k-points, 150-point k-mesh for the optics, 134 bands, k·p interpolation between the k-points): 89 s on 4 vCPUs (Intel Xeon)."]}}